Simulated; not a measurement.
{"material": "amorphous In₆₀Ga₃₅Sn₅ oxide", "nominal_atomic_percent": {"Ga": 13.86, "In": 23.76, "O": 60.4, "Sn": 1.98}, "how_its_cells_were_made": "The learned potential PET-MAD-S 1.6 cooled 6 melts of about 101 atoms (starting temperature 3200 to 3600 K) at 71 to 80 K/ps, with its pressure corrected to DFT's, to 45% of their starting temperature, and then to 300 K in a few ps. VASP, in r²SCAN+rVV10 without spin, then relaxed each glass's atoms and volume at 0 K. Springs kept the hot anions from pairing. So fast a quench leaves more disorder than a real glass has, and the composition may really crystallise or unmix.", "cell": "Number 2 of 6. One cell's values scatter about the glass's.", "atoms_in_the_cell": {"Ga": 14, "In": 24, "O": 61, "Sn": 2}, "structure": {"method": "A learned potential's quench, last relaxed in r²SCAN+rVV10 by our DFT code.", "cubic_cell_side_angstrom": 10.849, "positions_angstrom": {"Ga": [[5.17, 1.81, 4.22], [2.89, 0.82, 6.15], [0.36, 8.18, 2.7], [7.83, 6.75, 5.11], [5.17, 4.99, 4.6], [5.21, 4.33, 9.91], [9.82, 9.11, 5.25], [0.88, 10.27, 0.36], [10.62, 1.01, 5.79], [1.87, 0.49, 3.16], [4.02, 2.76, 1.56], [4.52, 9.56, 7.84], [7.17, 2.74, 1.58], [6.5, 10.44, 2.18]], "In": [[2.16, 8.7, 5.31], [6.36, 5.81, 1.77], [4.12, 3.41, 7.05], [7.27, 10.59, 5.45], [8.71, 8.65, 0.48], [0.52, 5.94, 5.66], [7.62, 9.57, 8.4], [2.42, 6.49, 8.35], [2.02, 3.41, 3.89], [9.38, 6.96, 8.05], [5.87, 6.18, 7.6], [6.02, 0.92, 10.07], [8.63, 4.44, 10.28], [0.23, 3.17, 7.7], [3.21, 6.07, 1.33], [8.11, 3.25, 4.8], [2.64, 1.2, 9.29], [9.47, 1.31, 9.66], [9.71, 0.69, 2.59], [7.17, 2.85, 7.83], [1.08, 2.91, 0.71], [5.41, 8.02, 10.52], [0.26, 6.53, 0.14], [9.69, 4.91, 2.63]], "O": [[6.15, 0.3, 3.86], [6.05, 4.19, 6.51], [3.51, 4.23, 5.16], [10.03, 6.88, 2.05], [3.61, 1.86, 3.14], [6.03, 3.39, 3.79], [10.46, 0.83, 7.68], [3.45, 8.07, 0.43], [7.34, 7.46, 8.3], [3.08, 9.98, 6.79], [5.51, 3.61, 0.91], [0.88, 5.09, 7.54], [2.16, 7.57, 2.7], [0.55, 7.75, 8.44], [7.16, 7.38, 0.75], [10.17, 2.83, 5.74], [2.36, 6.92, 6.23], [4.96, 5.91, 0.07], [2.03, 5.84, 10.37], [9.32, 6.45, 10.02], [9.26, 6.14, 6.2], [5.95, 1.17, 1.33], [9.33, 0.08, 4.79], [8.54, 2.4, 2.89], [0.13, 8.65, 0.73], [10.52, 4.42, 0.73], [0.83, 2.03, 2.65], [4.52, 1.58, 5.91], [2.66, 4.11, 1.93], [3.03, 2.26, 0.13], [9.44, 9.8, 9.61], [5.2, 2.64, 8.97], [5.38, 9.05, 2.0], [3.05, 9.98, 3.93], [8.1, 8.53, 4.71], [1.48, 10.31, 9.47], [4.75, 5.91, 2.99], [4.34, 10.82, 9.18], [4.09, 5.07, 8.38], [10.53, 0.8, 0.61], [2.39, 10.66, 1.4], [7.38, 1.79, 6.0], [6.01, 6.51, 5.47], [8.28, 10.13, 1.93], [0.17, 7.83, 4.59], [0.59, 9.94, 6.09], [2.4, 2.15, 7.43], [4.46, 7.81, 8.47], [1.56, 1.31, 4.97], [0.49, 4.81, 3.94], [9.28, 9.01, 7.09], [9.14, 3.33, 8.55], [6.85, 4.75, 9.12], [0.69, 2.35, 9.59], [7.99, 2.35, 10.8], [7.91, 4.55, 1.43], [6.12, 9.77, 6.94], [7.58, 0.87, 8.63], [0.35, 10.07, 3.07], [6.67, 9.68, 10.29], [8.1, 5.24, 4.01]], "Sn": [[0.12, 9.71, 8.12], [3.43, 9.09, 2.12]]}}, "density": {"method": "The volume that VASP's r²SCAN+rVV10 gave after the learned potential's quench.", "known_error": "It was 4% from the measured density (root mean square) in 45 oxide glasses and dense films.", "g_per_cm3": 6.43}, "thermal_conductivity": {"method": "Calculated by the harmonic theory of Allen and Feldman, in r²SCAN+rVV10 without spin, by our plane-wave PAW DFT code. That relaxed the cell's atoms again at its volume, to 0.003 eV/Å, and found its force constants by perturbation theory, at 500 eV and Γ. They were interpolated to 4×4×4 wavevectors, with the long-ranged forces of the Born charges. A mode's diffusivity sums its couplings to the others by the heat flux, and we gave that sum's delta function a Gaussian's standard deviation of 1 meV, which is four spacings of the lower half of the modes. The modes have Bose–Einstein statistics, and the structure is frozen at every temperature. Anharmonicity, the long free paths of sound waves, any electrons' heat and a film's interfaces are left out.", "known_error": "It usually reads low, and it failed its check on films. For about 55 bulk oxide glasses at room temperature, it gave a median 0.8 of the measured value, and 0.65 to 1.1 for eight in ten. About a quarter of those were measured as diffusivities, which we multiplied by our own heat capacities. For 19 oxide and nitride films the median was 0.8 too, but that range was 0.5 to 1.6, and it predicted the changes between one laboratory's films no better than assuming none. In–Zn and In–Ga–Zn oxides read 0.45 to 0.75, and no oxide of Hf or Zr could be checked. Other temperatures are nearly unchecked, and the cold values can be much lower still, as Si₃N₄'s was at 100 K.", "at_300_k_w_per_m_k": 0.768, "along_x_y_and_z_at_300_k_w_per_m_k": [0.711, 0.788, 0.805], "by_temperature_w_per_m_k": {"100 K": 0.424, "150 K": 0.561, "200 K": 0.656, "250 K": 0.722, "300 K": 0.768, "400 K": 0.824, "500 K": 0.854, "600 K": 0.871}}, "dielectric_response": {"method": "Perturbation theory in r²SCAN+rVV10 by our DFT code, on a shifted 2×2×2 mesh, with the ions' part from the harmonic modes at Γ. One soft mode can dominate that part in a cell.", "known_error": "These weren't themselves checked against measurements. In 356 oxide cells both constants were a median 2% above those of a method in VASP, whose static constant erred by about 25% against measured oxides. That one was 1.6 to 1.8 times too high for five of nine films with much La or Zr, and only 0.4 to 0.6 of the four highest measured constants, those of Nb₂O₅, SrTa₂O₆, LaLuO₃ and a bismuth borate.", "electronic_dielectric_constant": 4.23, "static_dielectric_constant": 15.3, "mean_born_charges_e": {"Ga": 2.98, "In": 3.28, "O": -2.1, "Sn": 3.76}}, "run_times": ["r²SCAN+rVV10 relaxation, perturbation theory with a field and Allen–Feldman sums in our DFT code (101 atoms): 672 s on 16 vCPUs (AMD EPYC)."]}